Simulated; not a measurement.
{"formula": "CeAg3F8", "space_group": "R-3m", "property": "band gap", "method": {"name": "HSE06, without phonons or spin–orbit coupling", "program": "dft", "known_error": "In our tests HSE06 and r²SCAN disagreed on which magnets are half-metals, as on Co₂MnSi and Co₂FeSi, and we have no test of one spin's gap against measurement."}, "notes": ["HSE06 exaggerates a metal's splitting of the spins, and can make a half-metal of one that really has no such gap, or no moments.", "The calculation keeps the crystal's symmetry, so it could miss a gap that needs orbitals or charges to order, or atoms to pair.", "The remaining notes are on the crystal's structure and ground state.", "r²SCAN leaves the 4f electron of trivalent Ce at the Fermi level, which can make an insulator a metal. A partly filled 4f shell has several states in r²SCAN, and a calculation can end in one that is up to 0.1 eV per atom above the lowest.", "Without a U, r²SCAN can turn an insulating oxide or halide with moments into a metal.", "r²SCAN can give a metal moments that are too large, or that the real one lacks, and can choose the wrong order."], "values": {"band_gap_eV": 0.0, "gap_of_one_spin_eV": 2.8, "sizes_of_the_largest_moments_within_atomic_spheres_μB": {"Ag": 0.24}}, "structure": {"cell": {"a": 8.051, "c": 9.201}, "sites": [["Ag", "9d", 0.5, 0, 0.5], ["Ce", "3b", 0, 0, 0.5], ["F", "6c", 0, 0, 0.2555], ["F", "18h", 0.155, 0.845, 0.5849]], "relaxed_in": "r²SCAN", "starting_structure": "a calculated one from the Alexandria database"}, "ground_state": {"method": "r²SCAN", "program": "dft", "energy_above_hull_meV_per_atom": 21, "band_gap_eV": 0.0, "magnetic_order": "ferromagnetic"}, "notes_on_the_results": {"notes": ["It is a half-metal in HSE06: the majority spin has a gap of 2.80 eV, with the Fermi level about 1.1 eV above the gap's lower edge.", "In r²SCAN it is a half-metal too.", "The remaining notes are on the crystal's structure and ground state.", "The crystal's relaxation began in space group Pm-3m with 12 atoms in the primitive cell, and didn't keep that symmetry.", "The ground state's Fermi level lies about 0.2 eV below a gap of about 0.7 eV, with 1 hole between them for every 12 atoms."]}, "run_times": {"this_property": ["HSE06 single point with band energies (12 atoms, 108 k-points, bands at 6 k-points, spin-polarised): 3.9 min on 16 vCPUs (Intel Xeon).", "PBEsol+U single point (12 atoms, 3×3×3 k-mesh, spin-polarised): 9 s on 4 vCPUs (Intel Xeon).", "HSE06 single point (12 atoms, 108 k-points, spin-polarised): 1.8 min on 16 vCPUs (Intel Xeon).", "Together these used 91 vCPU-minutes."]}}